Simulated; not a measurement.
{"formula": "AgCuPSe4", "space_group": "I-4", "property": "orbital make-up of the electronic states", "method": {"name": "r²SCAN+rVV10, with Löwdin's projections of the states", "program": "our DFT code", "known_error": "In our tests on 61 crystals, our DFT code and VASP agreed within 0.05 eV on a centre and 1 point on a share nine times in ten, but another choice of orbitals often changes a share by 10 to 60% of itself, and typically moves a centre by 0.1 eV, or by 0.3 for an early metal's d and 0.7 for a metal's p."}, "notes": ["Our DFT code projects the states on free atoms' orbitals, made orthogonal by Löwdin's method, and our own script averages over energy, so counts and shares are approximate.", "A shell's centre is the mean energy of the middle 80% of its filled states, over all its element's atoms, and its marks are the means around their 10% and 90% points. Its count includes its share of the bonds, so a formally empty shell has one too.", "Energies are from the Fermi level, and states are counted down to −12 eV, or −17 for P 3p and Se 4p. A shell may have gaps between its marks, so its centre is a mean and needn't be a level. Weight in a distant band can pull a mark far out, and the centre too.", "Densities of states are of both spins, and are converged to about 5%, except beside narrow peaks and in dips. Those at the Fermi level are averaged over about 0.1 eV, so beside a steep edge they take in its tail.", "The rest of the states lies in shells that aren't named, such as most elements' outer s, or in no orbital, as between the atoms. Most metals' empty p shells aren't projected on, so their neighbours' counts and shares take in part of that weight.", "These states are calculated without spin–orbit coupling, which would split Se 4p."], "structure": {"cell": {"a": 6.094, "c": 9.164}, "sites": [["Ag", "2a", 0, 0, 0], ["Cu", "2b", 0, 0, 0.5], ["P", "2c", 0, 0.5, 0.25], ["Se", "8g", 0.2092, 0.2585, 0.3672]], "relaxed_in": "r²SCAN+rVV10", "starting_structure": "a calculated one from the Alexandria database"}, "values": {"filled_shells": {"Ag 4d": {"electrons_per_atom": 9.8, "centre_eV": -3.7, "lower_mark_eV": -4.7, "upper_mark_eV": -2.0}, "Cu 3d": {"electrons_per_atom": 9.6, "centre_eV": -2.27, "lower_mark_eV": -3.6, "upper_mark_eV": -0.8}, "P 3p": {"electrons_per_atom": 3.0, "centre_eV": null, "lower_mark_eV": null, "upper_mark_eV": -2.9}, "Se 4p": {"electrons_per_atom": 4.5, "centre_eV": -2.97, "lower_mark_eV": -6.2, "upper_mark_eV": -0.5}}, "states_at_the_fermi_level_per_eV_per_atom": 0.88, "mean_states_per_eV_per_atom_in_ranges_from_the_fermi_level": {"−1.5 to 0 eV": 0.77, "−0.3 to 0 eV": 0.98, "0 to 0.3 eV": 0.47, "0 to 1.5 eV": 0.095}, "shares_at_the_fermi_level_percent": {"Se 4p": 69, "Cu 3d": 18, "Ag 4d": 9, "P 3p": 1, "the rest": 4}, "states_at_the_fermi_level_per_eV_per_atom_of_its_element": {"Ag 4d": 0.54, "Cu 3d": 1.08, "P 3p": 0.033, "Se 4p": 1.07}}, "ground_state": {"method": "r²SCAN+rVV10", "program": "our DFT code", "energy_above_hull_meV_per_atom": 45, "magnetic_order": "none"}, "notes_on_the_results": {"notes": ["Part of P 3p lies far down, among the s bands, which pull its lower mark down to −13.6 eV, and can pull its centre too, which comes out at −6.77 eV, so neither is given as a value.", "Within 1.5 eV of the Fermi level the density of states, per eV and atom and averaged over about 0.1 eV, is highest (1.05) at −1.05 eV. It stays above half of that from −1.23 to −0.68 eV. Within 1.5 eV of the Fermi level it is lowest (0.000) at +1.15 eV."]}, "run_times": {"this_property": ["Our DFT code, r²SCAN+rVV10 single point with density of states (7 atoms, 8×8×8 k-mesh, 14×14×14 k-mesh for the density of states): 81 s on 16 vCPUs (Intel Xeon)."]}}